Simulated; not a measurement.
{"formula": "Sm2Mn3Sb4S12", "space_group": "P-1", "property": "band gap and magnetic moments under pressure", "method": {"name": "r²SCAN, from cells of slightly less and more volume with the shape and atoms relaxed, at 0 K", "program": "our DFT code", "known_error": "In our tests of r²SCAN on nine mostly stiff crystals without moments, the gap's dE/d ln V was on average 1.0 eV from the measured one and its dE/dP 7 meV per GPa, though a soft crystal's error per GPa can be many times that, and those tests say nothing of a magnet's slopes; none of those tests used our PAW files with 4f in the core."}, "notes": ["With 4f held in the core, the band edges are those of the other electrons, and the real crystal may have a 4f level between them.", "The slopes leave out spin–orbit coupling, which can change them.", "The remaining notes are on the crystal's structure and ground state.", "Sm is calculated as trivalent, with its 4f electrons held in the core, so their moment and levels are left out. Its PAW file is pslibrary's, regenerated with an added f projector that was set by agreement with VASP.", "Sm's empty 4f level may really lie below the conduction band, and narrow the gap.", "The ground state's values with spin–orbit coupling are our DFT code's without it, plus the changes that VASP finds in r²SCAN, since our DFT code can't add it with our PAW files that hold 4f electrons in the core.", "r²SCAN can choose the wrong magnetic order, or give one to a crystal that really has none."], "caution": "Some of these results are doubtful; see the notes after them.", "structure": {"cell": {"a": 3.877, "b": 10.202, "c": 12.133, "alpha": 93.6, "beta": 98.51, "gamma": 100.7}, "sites": [["Sm", "2i", 0.1135, 0.3455, 0.8622], ["Mn", "1a", 0, 0, 0], ["Mn", "2i", 0.2229, 0.9937, 0.3822], ["Sb", "2i", 0.2829, 0.7349, 0.8201], ["Sb", "2i", 0.493, 0.3351, 0.5523], ["S", "2i", 0.0832, 0.4712, 0.6526], ["S", "2i", 0.1373, 0.0857, 0.1964], ["S", "2i", 0.187, 0.862, 0.544], ["S", "2i", 0.2677, 0.443, 0.1018], ["S", "2i", 0.4174, 0.8187, 0.024], ["S", "2i", 0.478, 0.1967, 0.7123]], "relaxed_in": "r²SCAN", "starting_structure": "a measured one from the Crystallography Open Database"}, "values": {"gap_slope_with_pressure_meV_per_GPa": null, "gap_slope_with_log_volume_eV": null, "least_direct_gap_slope_with_log_volume_eV": 3.32, "log_moment_slope_with_log_volume": 0.1, "hydrostatic_bulk_modulus_GPa": 43.3}, "ground_state": {"method": "r²SCAN", "program": "our DFT code", "energy_above_hull_meV_per_atom": 13, "band_gap_eV": 1.19, "band_gap_with_spin_orbit_eV": 1.16, "magnetic_order_without_4f_moments": "antiferromagnetic"}, "notes_on_the_results": {"notes": ["With 2% less and more volume (steps of 0.02 in ln V), and the shape and atoms relaxed, in the same magnetic order, the pressure changes by +0.93 and −0.80 GPa, which is a bulk modulus of 43.3 GPa. Each 1% of volume changes a by 0.30%, b by 0.36% and c by 0.28%, and the angles too.", "The r²SCAN gap changes by −75 meV when squeezed and by +85 meV when stretched. Those make no single slope. The squeezed side alone gives a dE/d ln V of 3.73 eV and the stretched side 4.25, and neither counts as a result.", "The least direct gap changes by −64 meV when squeezed and by +69 meV when stretched, so its dE/d ln V is 3.32 eV and its dE/dP is −76.8 meV per GPa.", "The integral of the spin density's size, which is 0.68 μB per atom, changes by −0.20% when squeezed and by +0.18% when stretched, so d ln m/d ln V is 0.10.", "The remaining notes are on the crystal's structure and ground state.", "The crystal's relaxation began in space group C2/m with 21 atoms in the primitive cell, and didn't keep that symmetry.", "Without a U, the gap in r²SCAN of a compound with moments on an open d shell can be several times too narrow."]}, "run_times": {"this_property": ["Our DFT code, r²SCAN relaxation in a fixed cell, 11 runs (42 atoms, 48 k-points, spin-polarised): from 2.3 min (7 steps) to 4.2 min (9 steps) on 16 vCPUs (AMD EPYC), summing to 33 min.", "Our DFT code, r²SCAN single point with band energies, 3 runs (42 atoms, 48 k-points, bands at 55 k-points, spin-polarised): 96 s to 2.5 min each on 16 vCPUs (AMD EPYC), summing to 5.9 min.", "Together these used 10 vCPU-hours."]}}